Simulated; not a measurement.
{"formula": "Ti4Ir5Zn", "space_group": "P4/mmm", "property": "optical response and colour of a metal", "method": {"name": "r²SCAN", "program": "dft", "known_error": "In our tests on 21 metals, its reflectance near 633 nm missed the measured one by 4 percentage points in the median, but by 19 to 28 in copper, TiN and AuAl₂, and in an earlier test by 38 in VN."}, "notes": ["The spectrum is that of independent particles, without local fields or spin–orbit coupling. The free electrons' damping isn't calculated, but taken as 0.1 eV. The transitions between bands are smeared by 0.1 eV, and their lifetimes, which would smooth peaks and dips, are left out.", "A reflectance is a flat surface's at normal incidence, and the colour is that of its mirror reflection in daylight. They and ε are means over polarisations. The film is free-standing and has that mean ε, and the sunlight is AM1.5G. The sphere is far smaller than the wavelength, and a value for a range is a mean over photon energy. The dip is the lowest clear local minimum from 390 to 750 nm, and its place is only rough.", "The lowest plasmon is taken as the first energy at which ε₁ rises through zero with an ε₂ under 2, or under 5 if that zero is sharp. The strongest peak of energy loss can lie far higher. Over 8 eV ε₁ often grazes zero, so the plasmon can be many eV wide, and another zero could have counted. Its energy hasn't been tested against measurement."], "structure": {"cell": {"a": 2.962, "c": 16.665}, "sites": [["Ti", "2g", 0, 0, 0.1037], ["Ti", "2g", 0, 0, 0.3096], ["Ir", "1c", 0.5, 0.5, 0], ["Ir", "2h", 0.5, 0.5, 0.2081], ["Ir", "2h", 0.5, 0.5, 0.4023], ["Zn", "1b", 0, 0, 0.5]], "relaxed_in": "r²SCAN", "starting_structure": "a calculated one from the Alexandria database"}, "values": {"unscreened_plasma_energy_of_free_electrons_eV": 3.91, "least_unscreened_plasma_energy_over_polarisations_eV": 2.33, "polarisation_of_plasmon_and_onset": "across c", "lowest_plasmon_eV": 13.46, "interband_onset_eV": null, "reflectance_percent": {"450 nm": 53, "550 nm": 52, "633 nm": 56, "650 nm": 56}, "permittivity_at_633_nm": {"ε1": 9.9, "ε2": 26}, "dip_in_reflectance": {"wavelength_nm": 540, "reflectance_percent": 52}, "interband_ε2": {"0.5 eV": 103, "0.75 eV": 31, "1 eV": 23, "1.25 eV": 25, "1.5 eV": 21, "2 eV": 25, "3 eV": 24, "5 eV": 14}, "colour_CIELAB": {"L*": 78, "a*": 2, "b*": 0, "C*": 2}, "sunlight_absorbed_by_an_opaque_piece_percent": 43, "daylight_through_a_10_nm_film_percent": 17, "width_of_hyperbolic_range_eV": 0.0, "absorption_of_a_small_sphere_in_water_um2_per_um3": {"400 to 700 nm": 9.2, "700 to 1350 nm": 4.1}, "mean_interband_ε2_from_800_to_2500_nm": 32}, "ground_state": {"method": "r²SCAN", "program": "dft", "energy_above_hull_meV_per_atom": 46, "magnetic_order": "none"}, "notes_on_the_results": {"notes": ["The free electrons' plasma energy is 3.91 eV (4.5 across c and 2.3 along c). The plasmon is given for light polarised across c, where the crystal conducts best. That polarisation's ε₁ first rises through zero at 0.84 eV, but with an ε₂ of 16 that is too damped to count as a plasmon. The lowest zero that is sharp, or has little loss, is the plasmon at 13.46 eV.", "For light polarised across c, the ε₂ of the transitions between bands is already over 1 at 0.3 eV, the lowest energy that is looked at, so no onset is given. A clear window, in which it stays under 1 just above the plasmon, is looked for only where the plasmon lies under 5 eV.", "At 633 nm, by axis, ε is 17 + 30i across c and −4.0 + 17i along c.", "The absorption of a small sphere of it in water has no strong, clear peak between 0.5 and 5 eV, but rises to 37 μm² per μm³ by 5 eV. The sphere's plasmon needs ε₁ near −3.5 and a small ε₂.", "From 0.84 eV to 2.11 eV, ε₁ is negative for one polarisation and positive for another, and that is the widest of several such stretches. But to count as hyperbolic it has to be larger in size than ε₂ in both, and no such range is 0.05 eV wide. Within that stretch it comes nearest at 1.03 eV, where ε is 12 + 20i across c and −22 + 35i along c."]}, "run_times": {"this_property": ["r²SCAN single point with independent-particle optics (10 atoms, 484 k-points, 242-point k-mesh for the optics, 167 bands, k·p interpolation between the k-points): 3.1 min on 4 vCPUs (Intel Xeon)."]}}